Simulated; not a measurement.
{"formula": "Sr2SnGe3", "space_group": "Pnma", "property": "plasma frequency and Fermi velocity", "method": {"name": "r²SCAN", "program": "The DFT code and BoltzTraP2 26.3.1", "known_error": "In our tests on 28 metals, its plasma frequencies missed the measured ones by 13% in the median and were mostly too high, most of all in the magnets Fe and FeSn, at 1.7 and 2.6 times the measured."}, "notes": ["BoltzTraP2 interpolated the bands from 15021 irreducible k-points. The sums over the Fermi surface are at 300 K, without spin–orbit coupling. The plasma frequency is Drude's, unscreened. All electrons are taken to have one mean free path λ, which isn't calculated. Correlations that make electrons heavier are left out."], "structure": {"cell": {"a": 7.184, "b": 4.74, "c": 19.232}, "sites": [["Sr", "4c", 0.1634, 0.25, 0.084], ["Sr", "4c", 0.1904, 0.25, 0.2964], ["Sn", "4c", 0.4565, 0.25, 0.9338], ["Ge", "4c", 0.1336, 0.25, 0.6935], ["Ge", "4c", 0.2305, 0.25, 0.4653], ["Ge", "4c", 0.486, 0.25, 0.6876]], "relaxed_in": "r²SCAN", "starting_structure": "a calculated one from the Alexandria database"}, "values": {"plasma_frequency_eV": 1.98, "rms_fermi_velocity_1e5_m_per_s": 3.83, "resistivity_times_mean_free_path_1e-16_ohm_m2": 53.8, "lowest_plasma_frequency_eV": 0.88, "highest_plasma_frequency_eV": 2.9, "resistivity_times_mean_free_path_along_best_axis_1e-16_ohm_m2": 27.4, "resistivity_times_mean_free_path_along_worst_axis_1e-16_ohm_m2": 198}, "ground_state": {"method": "r²SCAN", "program": "dft", "energy_above_hull_meV_per_atom": 65, "magnetic_order": "none"}, "notes_on_the_results": {"notes": ["The plasma frequency is 2.90 eV along b, 1.61 along a and 0.88 along c, with a root mean square of 1.98. On their own k-mesh, these sums have 0.28 states per eV and atom at the Fermi level.", "The resistivity times λ is 27.4 × 10⁻¹⁶ Ω m² along b, 69.9 along a and 198 along c, with a harmonic mean of 53.8."]}, "run_times": {"this_property": ["r²SCAN single point with band energies, 32 runs (24 atoms, 70 k-points): from 35 s (bands at 33 k-points) to 7.6 min (bands at 1,260 k-points) on 16 vCPUs (Intel Xeon), summing to 2.5 h.", "BoltzTraP2, band interpolation and Boltzmann transport, 6 runs (24 atoms, 8 bands): from 2 s (33 irreducible k-points) to 52 s (2,831 irreducible k-points) on 4 vCPUs (AMD EPYC), summing to 70 s.", "BoltzTraP2, band interpolation and Boltzmann transport, 2 runs (24 atoms, 8 bands): 3.1 min (7,560 irreducible k-points) and 15 min (15,021 irreducible k-points) on 32 vCPUs (Intel Xeon).", "Together these used 49 vCPU-hours."]}}